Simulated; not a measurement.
{"formula": "Tl3Bi2PuS6", "space_group": "C2/m", "property": "relaxed structure and formation energy", "method": {"name": "r²SCAN+rVV10", "program": "dft", "known_error": "On compounds of Pa to Cm in our tests, with or without rVV10, it missed over 50 measured formation enthalpies by 0.07 to 0.08 eV per atom and 147 volumes by 2.2% on average."}, "notes": ["A learned potential took the relaxation's first steps, and DFT finished it. No distortion of lower symmetry was looked for, except any that an order of spins or orbitals brings, so the crystal may be unstable against one.", "The values with spin–orbit coupling rest on a further run, with no atom moved and the spins started along c. All the others leave it out. With Pa to Cm we haven't tested the coupling's effect on the formation energy against measurement, and it can differ much between functionals and between programs.", "The hull is built from a list of measured and predicted phases of these elements, in the same method. Most of those were relaxed by a learned potential and then loosely by DFT, which in a few left the potential's cell as it was.", "In our tests the cohesive energies of Th to Cm missed by up to 1 eV per atom.", "Without spin–orbit coupling, which lowers free atoms of Tl, Pb, Bi and Po, the cohesive energy is too high.", "The density takes Pu's mass number as 244.", "A label such as Tl1 counts that element's sites, in the structure's order.", "Our list of phases has no other structure of this formula, so none was compared.", "A partly filled 5f shell has several states in r²SCAN, and a calculation can end in one that is up to 0.1 eV per atom above the lowest, with another gap and another ranking of the magnetic orders.", "The moments on plutonium are the spins alone, without the orbital moment, which opposes the spin and is usually as large or larger. The real moments on plutonium, and their order, may be quite different, or they may vanish. With five 5f electrons plutonium's real moment is about 1 μB at most, and with six it is zero, so a larger spin here doesn't mean a larger real moment.", "Plutonium has no stable isotope, so this crystal is radioactive.", "Its two gaps alone don't show whether spin–orbit coupling has inverted the bands.", "With spin–orbit coupling a gap in r²SCAN+rVV10 is usually too narrow, unless the bands are inverted, so it needn't be nearer the real one than the gap without.", "r²SCAN+rVV10 can choose the wrong magnetic order, or give one to a crystal that really has none."], "caution": "Some of these results are doubtful; see the notes after them.", "values": {"formation_energy_eV_per_atom": -0.841, "energy_above_hull_meV_per_atom": 1, "cohesive_energy_eV_per_atom": 3.7, "band_gap_eV": 0.68, "gap_is_direct": false, "least_direct_gap_eV": 0.7, "density_g_per_cm3": 7.56, "volume_Å3_per_atom": 26.87, "magnetic_order": "antiferromagnetic", "kind_of_order_is_decided_in_this_method": false, "net_moment_μB_per_formula_unit": 0.0, "formation_energy_with_spin_orbit_eV_per_atom": -0.74, "band_gap_with_spin_orbit_eV": 0.22, "dimensions_of_bonding": 3, "is_polar": false, "nearest_neighbours_Å": {"Pu–S": 2.8, "Bi–S": 2.83, "Tl–S": 3.19}, "neighbours": {"Tl1": "6 S (4 at 3.19 and 2 at 3.20 Å) [TlS₆ octahedron, angles 79 to 101°]", "Tl2": "6 S (2 at 3.19, 2 at 3.20 and 2 at 3.21 Å) [TlS₆ octahedron, angles 79 to 100°]", "Bi": "6 S at 2.83 Å [BiS₆ octahedron, angles 86 to 94°]", "Pu": "6 S (4 at 2.80 and 2 at 2.82 Å) [PuS₆ octahedron, angles 87 to 93°]", "S1": "1 Pu at 2.82 Å, 2 Bi at 2.83 Å and 3 Tl (2 at 3.19 and 1 at 3.20 Å)", "S2": "1 Pu at 2.80 Å, 2 Bi at 2.83 Å and 3 Tl (1 at 3.19, 1 at 3.20 and 1 at 3.21 Å)"}, "lowest_mixture_of_other_formulas": [{"formula": "Tl4Bi2S5", "space_group": "Pnma", "share_of_atoms": 0.458, "formation_energy_eV_per_atom": -0.49, "structure_is_from": "the Materials Project"}, {"formula": "TlBiS2", "space_group": "R-3m", "share_of_atoms": 0.333, "formation_energy_eV_per_atom": -0.502, "structure_is_from": "the Materials Project"}, {"formula": "Pu2S3", "space_group": "Pnma", "share_of_atoms": 0.208, "formation_energy_eV_per_atom": -2.157, "structure_is_by_analogy": true}], "energy_above_that_mixture_meV_per_atom": 1}, "structure": {"cell": {"a": 7.126, "b": 12.297, "c": 7.732, "beta": 107.88}, "sites": [["Tl", "2a", 0, 0, 0], ["Tl", "4g", 0, 0.3329, 0], ["Bi", "4h", 0, 0.1667, 0.5], ["Pu", "2d", 0, 0.5, 0.5], ["S", "4i", 0.238, 0, 0.7097], ["S", "8j", 0.235, 0.3351, 0.7079]], "relaxed_in": "r²SCAN+rVV10", "before_relaxation": {"source": "a calculated one from the Alexandria database", "space_group": "C2/m", "cell": {"a": 7.176, "b": 12.43, "c": 7.814, "beta": 107.81}, "sites": [["Tl", "2a", 0, 0, 0], ["Tl", "4g", 0, 0.3322, 0], ["Bi", "4h", 0, 0.1665, 0.5], ["Pu", "2d", 0, 0.5, 0.5], ["S", "4i", 0.241, 0, 0.7058], ["S", "8j", 0.2321, 0.3361, 0.705]]}}, "notes_on_the_results": {"notes": ["Through its 6 S, each Tl shares edges with 6 Tl, 4 Bi and 2 Pu, and corners with 4 Bi and 2 Pu. Through its 6 S, Bi shares edges with 6 Tl, 3 Bi and 3 Pu, and corners with 6 Tl. Through its 6 S, Pu shares edges with 6 Tl and 6 Bi, and corners with 6 Tl.", "The formation energy is relative to hcp Tl, rhombohedral Bi, distorted δ-Pu (not its usual form, antiferromagnetic in r²SCAN+rVV10, unlike the real metal) and orthorhombic S₈.", "The magnetic order is undecided, since the lowest states are too close to rank with confidence.", "The magnetic order is in doubt, since the runs that ranked the orders may have filled the orbitals differently.", "Its gap is called direct or indirect in the zone of the magnetic cell, which is twice as large as the crystal's primitive cell and folds its bands. r²SCAN puts the filled 5f levels of plutonium too high and the empty ones too low, so the real gap may be much wider than r²SCAN's."]}, "run_times": {"relaxation_and_ground_state": ["The learned potential PET-OMat, first guess at the structure, which DFT may not use (12 atoms): 11 s on 4 vCPUs (AMD EPYC).", "r²SCAN+rVV10 single point (12 atoms, 30 k-points, spin-polarised): 4.0 min on 4 vCPUs (Intel Xeon).", "r²SCAN+rVV10 single point, 10 runs (spin-polarised): from 16 s (12 atoms, 63 k-points, light settings) to 5.3 min (24 atoms, 75 k-points) on 16 vCPUs, summing to 16 min.", "r²SCAN+rVV10 relaxation, 4 runs (spin-polarised): from 53 s (12 atoms, 135 k-points, 2 steps) to 4.6 min (24 atoms, 32 k-points, 4 steps) on 16 vCPUs, summing to 9.0 min.", "r²SCAN+rVV10 relaxation, 2 runs (24 atoms, spin-polarised): 6.2 min (32 k-points, 4 steps) and 17 min (75 k-points, 5 steps) on 32 vCPUs (Intel Xeon).", "r²SCAN+rVV10 single point with band energies, 3 runs (24 atoms, spin-polarised): from 93 s (75 k-points, bands at 30 k-points) to 4.6 min (75 k-points, bands at 80 k-points) on 16 vCPUs, summing to 8.6 min.", "r²SCAN+rVV10+SOC single point with band energies, 2 runs (24 atoms, 24 k-points): 14 min (bands at 9 k-points) and 31 min (with a search for the band edges over many further k-points) on 16 vCPUs (Intel Xeon).", "Together these used 34 vCPU-hours."]}}